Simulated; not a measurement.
{"material": "GaN/Al₀.₈₁₂₅Ga₀.₁₈₇₅N on GaN(0001)", "family": "junctions of wurtzite nitrides and oxides", "design": {"substrate": "GaN", "face": "0001", "first": "GaN", "second": "Al0.8125Ga0.1875N"}, "junction": "GaN/Al₀.₈₁₂₅Ga₀.₁₈₇₅N on GaN(0001)", "substrate": "GaN", "face": "0001", "method": "VASP. Each layer is strained to the substrate's lattice and relaxed in r²SCAN+rVV10. Its band edges are HSE06's, plus the shift that spin–orbit coupling gives the valence edge in r²SCAN. A superlattice of the two, relaxed in r²SCAN, lines them up. An alloy's conduction edge is the centre of its lowest unfolded valley.", "check_against_measurements": {"summary": "Against ten measured wurtzite junctions, all with GaN or ZnO as one side, changes in the barrier for holes were worse than predicting none. That comes from ScAlN on GaN, which missed a second-hand value (Jin et al., 2020, as quoted by Lonergan et al., 2026) by 0.79 eV. Our DFT code gives the same barrier within 0.01, and the cause is unchecked. Scandium was left out of these rules after that was seen. The other nine missed by 0.07 on average, where their measured barriers average only 0.11 and none is over 0.25, so they miss the bar too. Of four barriers for electrons, two came out at about half the measured value, and one at over twice it. Larger barriers are unchecked, and the gaps weren't scored.", "properties": {"barrier for electrons": {"bar": "missed, with only four measured junctions against the six needed, which were 0.18 eV off on barriers that average 0.33", "least_change_taken_as_resolved": "0.35 eV"}, "barrier for holes": {"bar": "missed, with an error in a change of 0.25 eV, or 0.09 without one junction with scandium, where predicting no change has 0.17 and the bar is half of that", "least_change_taken_as_resolved": "0.35 eV"}}, "failed": {"barrier for holes, counting one junction with scandium, which was then left out of the family": "an error in a change of 0.25 eV, against a bar of 0.09 and 0.17 for predicting no change"}}, "limits": "The atoms are at rest and the interfaces abrupt. Each layer is taken as coherent and uniform, whether or not it could be grown so. This method's gaps are mostly too small, by up to about 0.3 eV in cubic III–V compounds, 0.5 in cubic II–VI ones and 0.9 in ZnO, so it can close a narrow gap that is really open. On this polar face the layers' polarisation gives them fields. The barriers are the steps at the interfaces, without those. An alloy's small cell can split its top valence bands without any strain, which lifts its valence edge. The small cell also mixes the valleys, so the conduction edge can lie 0.3 eV above the cell's lowest level, and is then uncertain by about 0.1. The line-up is the mean over two cuts of the alloy's cell, of which the first is shown.", "definition": "A barrier is the step in energy that a carrier meets in passing from the first layer into the second, as the mean of the superlattice's two interfaces. For electrons it is the second layer's conduction edge less the first's, and for holes the first layer's valence edge less the second's.", "barriers_eV": {"HSE06": {"electrons": 1.021, "holes": 0.424}, "HSE06 with spin–orbit coupling": {"electrons": 1.021, "holes": 0.426}}, "alignment_as_calculated": "of type I, with both carriers in the first layer", "fields_along_0001_in_the_superlattices_layers_MV_per_cm": [-4.4, 4.8], "first_layer": {"material": "GaN", "cell": "four atoms", "unstrained_a_by_Vegards_law_A": 3.182, "mean_strain_in_plane_percent": 0.0, "strain_along_growth_axis_percent": -0.0, "mean_tensile_stress_in_plane_GPa": 0.0, "mean_bond_lengths_A": {"Ga–N": 1.947}, "band_gap_eV": {"HSE06": 3.224, "HSE06 with spin–orbit coupling": 3.223}, "HSE06_valleys_above_conduction_edge_eV": {"Γ": [-0.0], "U": [2.18, 2.18, 2.18], "K": [3.11], "M": [3.15, 3.15, 3.15]}, "r2SCAN_splitting_of_top_two_valence_bands_eV": 0.004, "structure_before_relaxing": {"cell_A": [[3.182, 0.0, 0.0], [-1.591, 2.756, 0.0], [0.0, 0.0, 5.181]], "symbols": ["Ga", "N", "Ga", "N"], "positions_A": [[0.0, 1.837, 1.295], [0.0, 1.837, 3.238], [1.591, 0.919, 3.886], [1.591, 0.919, 0.648]]}, "structure_after_relaxing": {"cell_A": [[3.182, 0.0, 0.0], [-1.591, 2.756, 0.0], [0.0, 0.0, 5.181]], "symbols": ["Ga", "N", "Ga", "N"], "positions_A": [[0.0, 1.837, 1.291], [0.0, 1.837, 3.243], [1.591, 0.919, 3.881], [1.591, 0.919, 0.652]]}}, "second_layer": {"material": "Al0.8125Ga0.1875N", "cell": "one special quasirandom structure of 32 atoms", "unstrained_a_by_Vegards_law_A": 3.117, "mean_strain_in_plane_percent": 2.09, "strain_along_growth_axis_percent": -1.05, "mean_tensile_stress_in_plane_GPa": 9.5, "mean_bond_lengths_A": {"Al–N": 1.911, "Ga–N": 1.961}, "band_gap_eV": {"HSE06": 4.669, "HSE06 with spin–orbit coupling": 4.669}, "HSE06_valleys_above_conduction_edge_eV": {"Γ": [0.0], "U": [1.28, 1.28, 1.28], "K": [1.68], "M": [1.86, 1.84, 1.84]}, "r2SCAN_splitting_of_top_two_valence_bands_by_strain_and_the_cells_low_symmetry_eV": 0.311, "structure_before_relaxing": {"cell_A": [[6.364, 0.0, 0.0], [-3.182, 5.511, 0.0], [0.0, 0.0, 9.897]], "symbols": ["Al", "N", "Al", "N", "Al", "N", "Al", "N", "Al", "N", "Al", "N", "Al", "N", "Ga", "N", "Ga", "N", "Al", "N", "Al", "N", "Al", "N", "Ga", "N", "Al", "N", "Al", "N", "Al", "N"], "positions_A": [[0.0, 1.837, 1.237], [0.0, 1.837, 3.093], [1.591, 0.919, 3.711], [1.591, 0.919, 0.619], [0.0, 1.837, 6.185], [0.0, 1.837, 8.041], [1.591, 0.919, 8.66], [1.591, 0.919, 5.567], [-1.591, 4.593, 1.237], [-1.591, 4.593, 3.093], [0.0, 3.674, 3.711], [0.0, 3.674, 0.619], [-1.591, 4.593, 6.185], [-1.591, 4.593, 8.041], [0.0, 3.674, 8.66], [0.0, 3.674, 5.567], [3.182, 1.837, 1.237], [3.182, 1.837, 3.093], [4.773, 0.919, 3.711], [4.773, 0.919, 0.619], [3.182, 1.837, 6.185], [3.182, 1.837, 8.041], [4.773, 0.919, 8.66], [4.773, 0.919, 5.567], [1.591, 4.593, 1.237], [1.591, 4.593, 3.093], [3.182, 3.674, 3.711], [3.182, 3.674, 0.619], [1.591, 4.593, 6.185], [1.591, 4.593, 8.041], [3.182, 3.674, 8.66], [3.182, 3.674, 5.567]]}, "structure_after_relaxing": {"cell_A": [[6.364, 0.0, 0.0], [-3.182, 5.511, 0.0], [0.0, 0.0, 9.915]], "symbols": ["Al", "N", "Al", "N", "Al", "N", "Al", "N", "Al", "N", "Al", "N", "Al", "N", "Ga", "N", "Ga", "N", "Al", "N", "Al", "N", "Al", "N", "Ga", "N", "Al", "N", "Al", "N", "Al", "N"], "positions_A": [[0.001, 1.831, 1.225], [-0.001, 1.833, 3.133], [1.588, 0.917, 3.703], [1.556, 0.898, 0.632], [0.002, 1.836, 6.159], [0.003, 1.798, 8.053], [1.588, 0.917, 8.637], [1.591, 0.918, 5.602], [-1.595, 4.597, 1.225], [-1.595, 4.594, 3.133], [-0.005, 3.671, 3.698], [-0.034, 3.655, 0.688], [-1.592, 4.595, 6.159], [-1.624, 4.615, 8.053], [-0.003, 3.673, 8.639], [-0.003, 3.672, 5.603], [3.183, 1.838, 1.214], [3.183, 1.838, 3.181], [4.776, 0.922, 3.715], [4.809, 0.94, 0.608], [3.18, 1.836, 6.167], [3.178, 1.835, 8.076], [4.775, 0.92, 8.623], [4.773, 0.922, 5.612], [1.598, 4.597, 1.225], [1.594, 4.595, 3.19], [3.187, 3.675, 3.715], [3.218, 3.695, 0.608], [1.591, 4.593, 6.155], [1.622, 4.611, 8.055], [3.184, 3.675, 8.623], [3.185, 3.672, 5.612]]}}, "superlattice_before_relaxing": {"cell_A": [[6.364, 0.0, 0.0], [-3.182, 5.511, 0.0], [0.0, 0.0, 30.414]], "symbols": ["Ga", "N", "Ga", "N", "Ga", "N", "Ga", "N", "Ga", "N", "Ga", "N", "Ga", "N", "Ga", "N", "Ga", "N", "Ga", "N", "Ga", "N", "Ga", "N", "Ga", "N", "Ga", "N", "Ga", "N", "Ga", "N", "Ga", "N", "Ga", "N", "Ga", "N", "Ga", "N", "Ga", "N", "Ga", "N", "Ga", "N", "Ga", "N", "Al", "N", "Al", "N", "Al", "N", "Al", "N", "Al", "N", "Al", "N", "Al", "N", "Ga", "N", "Ga", "N", "Al", "N", "Al", "N", "Al", "N", "Ga", "N", "Al", "N", "Al", "N", "Al", "N", "Al", "N", "Al", "N", "Al", "N", "Al", "N", "Ga", "N", "Al", "N", "Ga", "N", "Al", "N"], "positions_A": [[0.0, 1.837, 1.291], [-0.0, 1.837, 3.243], [1.591, 0.919, 3.881], [1.591, 0.919, 0.652], [0.0, 1.837, 6.471], [-0.0, 1.837, 8.423], [1.591, 0.919, 9.062], [1.591, 0.919, 5.833], [0.0, 1.837, 11.652], [-0.0, 1.837, 13.604], [1.591, 0.919, 14.243], [1.591, 0.919, 11.014], [-1.591, 4.593, 1.291], [-1.591, 4.593, 3.243], [-0.0, 3.674, 3.881], [0.0, 3.674, 0.652], [-1.591, 4.593, 6.471], [-1.591, 4.593, 8.423], [-0.0, 3.674, 9.062], [0.0, 3.674, 5.833], [-1.591, 4.593, 11.652], [-1.591, 4.593, 13.604], [-0.0, 3.674, 14.243], [0.0, 3.674, 11.014], [3.182, 1.837, 1.291], [3.182, 1.837, 3.243], [4.773, 0.919, 3.881], [4.773, 0.919, 0.652], [3.182, 1.837, 6.471], [3.182, 1.837, 8.423], [4.773, 0.919, 9.062], [4.773, 0.919, 5.833], [3.182, 1.837, 11.652], [3.182, 1.837, 13.604], [4.773, 0.919, 14.243], [4.773, 0.919, 11.014], [1.591, 4.593, 1.291], [1.591, 4.593, 3.243], [3.182, 3.674, 3.881], [3.182, 3.674, 0.652], [1.591, 4.593, 6.471], [1.591, 4.593, 8.423], [3.182, 3.674, 9.062], [3.182, 3.674, 5.833], [1.591, 4.593, 11.652], [1.591, 4.593, 13.604], [3.182, 3.674, 14.243], [3.182, 3.674, 11.014], [0.001, 1.831, 16.767], [-0.001, 1.833, 18.676], [1.588, 0.917, 19.246], [1.556, 0.898, 16.174], [0.002, 1.836, 21.702], [0.003, 1.798, 23.596], [1.588, 0.917, 24.179], [1.591, 0.918, 21.144], [-1.595, 4.597, 16.767], [-1.595, 4.594, 18.676], [-0.005, 3.671, 19.24], [-0.034, 3.655, 16.231], [-1.592, 4.595, 21.702], [-1.624, 4.615, 23.596], [-0.003, 3.673, 24.182], [-0.003, 3.672, 21.145], [3.183, 1.838, 16.756], [3.183, 1.838, 18.723], [4.776, 0.922, 19.257], [4.809, 0.94, 16.151], [3.18, 1.836, 21.71], [3.178, 1.835, 23.619], [4.775, 0.92, 24.165], [4.773, 0.922, 21.154], [1.598, 4.597, 16.768], [1.594, 4.595, 18.733], [3.187, 3.675, 19.257], [3.218, 3.695, 16.151], [1.591, 4.593, 21.697], [1.622, 4.611, 23.598], [3.184, 3.675, 24.165], [3.185, 3.672, 21.154], [0.001, 1.831, 26.682], [-0.001, 1.833, 28.591], [1.588, 0.917, 29.16], [1.556, 0.898, 26.089], [-1.595, 4.597, 26.682], [-1.595, 4.594, 28.591], [-0.005, 3.671, 29.155], [-0.034, 3.655, 26.146], [3.183, 1.838, 26.671], [3.183, 1.838, 28.638], [4.776, 0.922, 29.172], [4.809, 0.94, 26.065], [1.598, 4.597, 26.682], [1.594, 4.595, 28.647], [3.187, 3.675, 29.172], [3.218, 3.695, 26.065]]}, "superlattice_after_relaxing": {"cell_A": [[6.364, 0.0, 0.0], [-3.182, 5.511, 0.0], [0.0, 0.0, 30.414]], "symbols": ["Ga", "N", "Ga", "N", "Ga", "N", "Ga", "N", "Ga", "N", "Ga", "N", "Ga", "N", "Ga", "N", "Ga", "N", "Ga", "N", "Ga", "N", "Ga", "N", "Ga", "N", "Ga", "N", "Ga", "N", "Ga", "N", "Ga", "N", "Ga", "N", "Ga", "N", "Ga", "N", "Ga", "N", "Ga", "N", "Ga", "N", "Ga", "N", "Al", "N", "Al", "N", "Al", "N", "Al", "N", "Al", "N", "Al", "N", "Al", "N", "Ga", "N", "Ga", "N", "Al", "N", "Al", "N", "Al", "N", "Ga", "N", "Al", "N", "Al", "N", "Al", "N", "Al", "N", "Al", "N", "Al", "N", "Al", "N", "Ga", "N", "Al", "N", "Ga", "N", "Al", "N"], "positions_A": [[0.001, 1.839, 1.292], [0.001, 1.838, 3.249], [1.591, 0.919, 3.876], [1.589, 0.917, 0.648], [-0.0, 1.837, 6.461], [-0.001, 1.837, 8.421], [1.591, 0.919, 9.046], [1.591, 0.919, 5.836], [0.001, 1.838, 11.631], [0.002, 1.838, 13.589], [1.587, 0.916, 14.228], [1.591, 0.919, 11.004], [-1.589, 4.593, 1.292], [-1.59, 4.593, 3.249], [0.001, 3.675, 3.877], [-0.003, 3.673, 0.643], [-1.591, 4.593, 6.461], [-1.592, 4.592, 8.421], [0.0, 3.674, 9.046], [0.0, 3.674, 5.836], [-1.59, 4.594, 11.631], [-1.589, 4.594, 13.589], [-0.004, 3.672, 14.227], [0.0, 3.674, 11.005], [3.181, 1.837, 1.288], [3.181, 1.837, 3.247], [4.773, 0.918, 3.873], [4.776, 0.921, 0.656], [3.183, 1.837, 6.461], [3.182, 1.837, 8.42], [4.772, 0.918, 9.049], [4.773, 0.918, 5.833], [3.18, 1.836, 11.637], [3.179, 1.835, 13.599], [4.776, 0.92, 14.218], [4.772, 0.918, 11.009], [1.59, 4.592, 1.285], [1.59, 4.592, 3.246], [3.182, 3.674, 3.873], [3.185, 3.675, 0.656], [1.592, 4.593, 6.461], [1.591, 4.593, 8.421], [3.181, 3.674, 9.049], [3.182, 3.674, 5.833], [1.589, 4.592, 11.637], [1.587, 4.591, 13.599], [3.185, 3.676, 14.218], [3.181, 3.674, 11.009], [0.001, 1.838, 16.776], [-0.001, 1.837, 18.675], [1.587, 0.916, 19.255], [1.554, 0.897, 16.196], [0.002, 1.835, 21.713], [0.003, 1.797, 23.597], [1.589, 0.917, 24.189], [1.59, 0.918, 21.143], [-1.59, 4.593, 16.776], [-1.591, 4.592, 18.675], [-0.005, 3.671, 19.258], [-0.037, 3.653, 16.197], [-1.592, 4.596, 21.713], [-1.624, 4.615, 23.597], [-0.003, 3.673, 24.195], [-0.003, 3.673, 21.15], [3.182, 1.837, 16.775], [3.183, 1.838, 18.729], [4.777, 0.922, 19.268], [4.809, 0.939, 16.175], [3.18, 1.836, 21.719], [3.179, 1.835, 23.619], [4.775, 0.92, 24.179], [4.774, 0.921, 21.154], [1.59, 4.592, 16.777], [1.591, 4.593, 18.733], [3.187, 3.676, 19.268], [3.218, 3.695, 16.175], [1.592, 4.593, 21.712], [1.623, 4.611, 23.602], [3.185, 3.675, 24.179], [3.185, 3.673, 21.154], [0.002, 1.831, 26.693], [0.0, 1.833, 28.591], [1.586, 0.916, 29.171], [1.556, 0.898, 26.088], [-1.595, 4.598, 26.693], [-1.594, 4.595, 28.591], [-0.005, 3.671, 29.164], [-0.034, 3.654, 26.147], [3.183, 1.838, 26.687], [3.183, 1.838, 28.643], [4.779, 0.922, 29.183], [4.809, 0.94, 26.068], [1.599, 4.597, 26.696], [1.595, 4.595, 28.649], [3.188, 3.677, 29.183], [3.219, 3.695, 26.068]]}, "run_times": ["r²SCAN+rVV10 relaxation of a strained layer in VASP, 2 runs (4 to 32 atoms): 84 to 821 s each on 16 vCPUs (Intel Xeon).", "r²SCAN and HSE06 levels of a strained layer in VASP, 2 runs (4 to 32 atoms): 319 to 803 s each on 16 vCPUs (AMD EPYC).", "r²SCAN levels of a strained layer, without and with spin–orbit coupling, in VASP, 2 runs (4 to 32 atoms): 88 to 441 s each on 16 vCPUs (AMD EPYC, Intel Xeon).", "r²SCAN relaxation of the superlattice in VASP, 2 runs (96 atoms): 916 to 1,128 s each on 60 vCPUs (Intel Xeon)."]}